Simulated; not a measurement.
{"formula": "CaPtO3", "space_group": "Cmcm", "property": "relaxed structure and ground state", "method": {"name": "MS2", "program": "VASP 6.6.1", "in_general": "The crystal is relaxed with density functional theory in VASP, a plane-wave PAW code, using MS2, a meta-GGA functional, with spin. DFT starts from a learned potential's guess (PET-MAD or PET-OMat) where that lies near the starting structure, and from the starting structure too where the guess goes far. A few collinear magnetic orders are tried wherever a moment survives, and the relaxation keeps the starting symmetry unless such an order lowers it. All this is at 0 K, for perfectly ordered crystals, without zero-point energy, spin–orbit coupling, a Hubbard U or long-range dispersion forces. VASP gives the energies, forces and stresses, and our own optimiser moves the atoms and the cell, with the stress corrected for the finite cutoff. In our tests, runs on one structure settled in states up to 0.17 eV per atom apart, and volumes were up to 8% too small."}, "structure": {"cell": {"a": 3.141, "b": 9.878, "c": 7.354}, "sites": [["Ca", "4c", 0, 0.2496, 0.25], ["Pt", "4a", 0, 0, 0], ["O", "4c", 0, 0.9169, 0.25], ["O", "8f", 0, 0.3718, 0.5466]], "relaxed_in": "MS2", "starting_structure": "a measured one from the Crystallography Open Database", "before_relaxation": {"space_group": "Cmcm", "cell": {"a": 3.126, "b": 9.92, "c": 7.351}, "sites": [["Ca", "4c", 0, 0.25, 0.25], ["Pt", "4a", 0, 0, 0], ["O", "4c", 0, 0.9253, 0.25], ["O", "8f", 0, 0.377, 0.5451]]}}, "values": {"volume_Å3_per_atom": 11.41, "density_g_per_cm3": 8.24, "formation_energy_eV_per_atom": -1.664, "band_gap_eV": 1.72, "least_direct_gap_eV": 1.83, "magnetic_order": "none"}, "measured": ["Measured at an unlisted temperature: a = 3.126 Å, b = 9.920 Å and c = 7.351 Å (Ohgushi et al., Physics and Chemistry of Minerals, 2008; COD 9010961). That crystal was made under high pressure. The relaxed volume is 0.1% larger. In the measured cell, the relaxed fractional coordinates put every atom within 0.09 Å of its measured place."], "notes_on_the_results": {"notes": ["Relaxed CaPtO₃: space group Cmcm, 10 atoms in the primitive cell, 11.41 Å³ per atom, 8.24 g/cm³", "Neighbours: Ca has 8 O (2 at 2.28, 4 at 2.48 and 2 at 2.49 Å) [1 more O at 3.29 Å]. Pt has 6 O (2 at 2.01 and 4 at 2.05 Å) [PtO₆ octahedron, angles 80 to 100°]. O1 has 2 Pt at 2.01 Å (132° apart) and 2 Ca at 2.28 Å. O2 has 2 Pt at 2.05 Å (100° apart) and 3 Ca (2 at 2.48 and 1 at 2.49 Å). The shortest Ca–Pt distance is 3.08 Å, Ca–Ca 3.14 Å and Pt–Pt 3.14 Å.", "Formation energy: −1.664 eV per atom, from fcc Ca (space group Fm-3m), fcc Pt (space group Fm-3m) and O₂ molecules.", "Magnetism: no moments survive from a start with parallel spins.", "Band gap (MS2): 1.72 eV, indirect, from a point near k = (0, 0.44, 0) to a point near k = (0.33, 1, 0.33). The least direct gap is 1.83 eV, at a point near k = (0.33, 1, 0). Here k is in the reciprocal axes of the conventional cell."]}, "run_times": {"this_calculation": ["VASP, MS2 single point, 2 runs (10 atoms): 2.3 min (160 k-points) and 3.0 min (40 k-points, spin-polarised, light settings) on 4 vCPUs.", "The learned potential PET-OMat, finite-difference Hessian to precondition DFT's relaxation (10 atoms): 7 s on 4 vCPUs (Intel Xeon).", "VASP, MS2 relaxation (10 atoms, 40 k-points, 3 steps): 4.2 min on 4 vCPUs (AMD EPYC).", "VASP, MS2 single point with band energies (10 atoms, 96 k-points, bands at 132 k-points): 8.0 min on 4 vCPUs (Intel Xeon).", "Together these used 70 vCPU-minutes."]}}